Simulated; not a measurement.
{"formula": "TaNb2W", "space_group": "P4/mmm", "property": "relaxed structure and formation energy", "method": {"name": "r²SCAN", "program": "dft", "known_error": "On alloys and other crystals with few anions or none in our tests, it missed measured formation enthalpies by 0.05 eV per atom and volumes by 1.5% on average. Its competing phases and elements may have used any of our builds. Put on one zero, their energies agreed within 0.13 meV per atom in nine of ten, but about one magnetic run in fifty ended in another state."}, "notes": ["A learned potential took the relaxation's first steps, and DFT finished it. No distortion of lower symmetry was looked for, except any that an order of spins or orbitals brings, so the crystal may be unstable against one.", "The values with spin–orbit coupling rest on a further run, with no atom moved. All the others leave it out.", "The hull is built from a list of measured and predicted phases of these elements, in the same method. Most of those were relaxed by a learned potential and then loosely by DFT, which in a few left the potential's cell as it was.", "In our tests the cohesive energies of 22 transition metals missed by 0.4 eV per atom on average, and a compound carries its elements' errors in proportion.", "The states at the Fermi level are averaged over about 0.1 eV.", "The formation energy is relative to bcc Ta, bcc Nb and bcc W."], "caution": "Some of these results are doubtful; see the notes after them.", "structure": {"cell": {"a": 4.616, "c": 3.263}, "sites": [["Ta", "1a", 0, 0, 0], ["Nb", "2e", 0, 0.5, 0.5], ["W", "1c", 0.5, 0.5, 0]], "relaxed_in": "r²SCAN", "before_relaxation": {"source": "a calculated one from the Alexandria database", "space_group": "P4/mmm", "cell": {"a": 4.626, "c": 3.287}, "sites": [["Ta", "1a", 0, 0, 0], ["Nb", "2e", 0, 0.5, 0.5], ["W", "1c", 0.5, 0.5, 0]]}}, "values": {"formation_energy_eV_per_atom": -0.002, "energy_above_hull_meV_per_atom": 51, "cohesive_energy_eV_per_atom": 7.2, "band_gap_eV": 0.0, "states_at_fermi_level_per_eV_per_atom": 1.08, "unenhanced_sommerfeld_coefficient_mJ_per_K2_per_mol_of_atoms": 2.55, "density_g_per_cm3": 13.15, "volume_Å3_per_atom": 17.38, "magnetic_order": "none", "formation_energy_with_spin_orbit_eV_per_atom": 0.004, "band_gap_with_spin_orbit_eV": 0.0, "states_at_fermi_level_with_spin_orbit_per_eV_per_atom": 1.1, "dimensions_of_bonding": 3, "is_polar": false, "nearest_neighbours_Å": {"Nb–W": 2.83, "Ta–Nb": 2.83}, "neighbours": {"Ta": "8 Nb at 2.83 Å, 2 Ta at 3.26 Å and 4 W at 3.26 Å", "Nb": "4 Ta at 2.83 Å, 4 W at 2.83 Å and 6 Nb at 3.26 Å", "W": "8 Nb at 2.83 Å, 2 W at 3.26 Å and 4 Ta at 3.26 Å"}, "lowest_mixture_of_other_formulas": [{"formula": "TaW", "space_group": "Imma", "share_of_atoms": 0.5, "formation_energy_eV_per_atom": -0.107, "structure_is_from": "OQMD"}, {"formula": "Nb", "share_of_atoms": 0.5}], "energy_above_that_mixture_meV_per_atom": 51}, "notes_on_the_results": {"notes": ["Another structure of this formula, one from OQMD in space group F-43m, lies 32 meV per atom below the crystal. That structure has a formation energy of −0.034 eV per atom and 17.4 Å³ per atom, and is listed with 4 atoms in its primitive cell. On its own mesh of k-points, that structure's gap is zero in r²SCAN.", "No lower state came from starting with parallel or opposed spins."]}, "run_times": {"relaxation_and_ground_state": ["The learned potential PET-MAD, first guess at the structure, which DFT may not use (4 atoms): 13 s on 4 vCPUs (Intel Xeon).", "r²SCAN single point, 16 runs: from 6 s (4 atoms, 175 k-points, spin-polarised) to 29 s (8 atoms, 224 k-points, spin-polarised, light settings) on 4 vCPUs (Intel Xeon), summing to 4.0 min.", "r²SCAN relaxation (4 atoms, 504 k-points, 5 steps): 15 s on 4 vCPUs (Intel Xeon).", "r²SCAN relaxation (4 atoms, 2,800 k-points, 5 steps): 17 s on 16 vCPUs (Intel Xeon).", "r²SCAN single point with band energies (4 atoms, 576 k-points, bands at 282 k-points): 13 s on 4 vCPUs (Intel Xeon).", "r²SCAN single point with density of states (4 atoms, 2,000 k-points): 20 s on 4 vCPUs (Intel Xeon).", "r²SCAN+SOC single point with density of states (4 atoms, 2,000 k-points): 19 s on 16 vCPUs (Intel Xeon).", "Together these used 30 vCPU-minutes."]}}